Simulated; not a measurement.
{"material": "amorphous Mg₀.₆Hf₀.₄O₁.₄ on monolayer MoS₂", "family": "amorphous insulators on monolayer channels", "design": {"channel": "MoS2", "host": "Mg", "guest": "Hf", "share": 0.4, "nitrogen": 0}, "what": "one cell of amorphous Mg₀.₆Hf₀.₄O₁.₄", "formula": "Hf19Mg28O66", "method": "Quenched from the melt with the learned potential PET-MAD, which also gave the vibrations, and relaxed with its cell in r²SCAN (our DFT code). The gap with vibrations is from one snapshot, so its difference from the gap at rest is noisy. A gap is at Γ. It passes over one filled level for every 20 anions, and up to as many empty ones that are spread over fewer than ten atoms. The optical permittivity is from r²SCAN in VASP.", "check_against_measurements": {"summary": "This method failed its check, against 20 barriers for holes by photoemission on MoS₂ and WS₂ of one or more layers. A change of insulator was 1.31 eV off (root mean square), where 0.5 was allowed and predicting no change gives 1.28. The values were 1.0 eV off, and the worst, one each of TiO₂ and ZnO, 2.5 eV. Three changes of channel on silica were 0.95 eV off, against 0.57. Six conduction edges by internal photoemission were from 0.4 eV too low to 1.4 eV too high. These figures are from before hydrogen was tethered to the anions in the melt. The channel's gap, which the barrier for electrons subtracts, is unchecked, as are the density, the permittivity and the bonds.", "properties": {}}, "caveats": ["By our own rule, a cell is partly crystallised if its cations' strongest Bragg peak is over half a perfect crystal's. Glassy ones have 0.15 to 0.4 of it, and some lie between.", "The hybrid's gaps of these glasses can miss those of real films by about 2 eV either way. Silica's is 9.9 eV against a measured 8.9 (Afanas'ev and Stesmans, 2000)."], "quench_ps": 15.0, "partly_crystallised": false, "density_g_cm3": 6.234, "optical_permittivity_zz": 3.496, "gap_ev": {"r2scan": 4.344, "hse06": 5.348, "dielectric_dependent_pbe0": 6.428, "dielectric_dependent_pbe0_with_vibrations": 6.179}, "cations": {"Hf": {"anions_around": 6.316, "median_bond_angstrom": 2.102}, "Mg": {"anions_around": 4.786, "median_bond_angstrom": 2.032}}, "largest_force_left_ev_angstrom": 0.054, "structure_from_learned_potential": {"lattice_angstrom": [[11.079, 0.0, 0.0], [0.0, 11.079, 0.0], [0.0, 0.0, 11.079]], "sites_fractional": [["Hf", 0.7586, 0.0193, 0.3709], ["O", 0.5037, 0.9822, 0.5515], ["O", 0.661, 0.3623, 0.8223], ["O", 0.5995, 0.1108, 0.3987], ["O", 0.623, 0.1329, 0.6724], ["Hf", 0.1882, 0.621, 0.5822], ["Hf", 0.8062, 0.3444, 0.9131], ["O", 0.7646, 0.6286, 0.4671], ["O", 0.9219, 0.2862, 0.5231], ["O", 0.4194, 0.054, 0.8295], ["O", 0.376, 0.8262, 0.9039], ["Mg", 0.1347, 0.7499, 0.1035], ["Mg", 0.16, 0.3245, 0.1438], ["O", 0.3098, 0.743, 0.6729], ["O", 0.3213, 0.4822, 0.5502], ["O", 0.5597, 0.5472, 0.0431], ["Mg", 0.5896, 0.8415, 0.1749], ["Mg", 0.7171, 0.1362, 0.146], ["O", 0.8713, 0.6919, 0.9074], ["Hf", 0.9907, 0.4063, 0.6536], ["O", 0.0502, 0.1284, 0.931], ["O", 0.151, 0.8902, 0.9771], ["Hf", 0.5351, 0.9327, 0.9071], ["Mg", 0.0935, 0.2898, 0.8732], ["Mg", 0.4652, 0.6788, 0.7362], ["Mg", 0.4292, 0.6753, 0.0042], ["O", 0.261, 0.0885, 0.0577], ["O", 0.4788, 0.9835, 0.0845], ["O", 0.0674, 0.0321, 0.5011], ["O", 0.8139, 0.4875, 0.0313], ["O", 0.555, 0.6147, 0.5831], ["Mg", 0.3109, 0.9058, 0.0709], ["Mg", 0.3556, 0.6795, 0.2838], ["O", 0.8555, 0.2088, 0.7693], ["O", 0.1648, 0.4745, 0.7143], ["O", 0.7079, 0.9753, 0.8465], ["Hf", 0.2947, 0.4137, 0.3699], ["Hf", 0.2682, 0.3149, 0.646], ["Mg", 0.1162, 0.8847, 0.6012], ["Mg", 0.9262, 0.797, 0.7789], ["O", 0.7426, 0.7031, 0.1623], ["O", 0.2764, 0.9143, 0.5048], ["O", 0.9567, 0.4175, 0.8379], ["Mg", 0.5031, 0.4423, 0.5475], ["Hf", 0.0426, 0.5778, 0.3395], ["O", 0.0504, 0.7555, 0.4729], ["O", 0.3857, 0.5742, 0.8599], ["Hf", 0.4007, 0.1402, 0.1708], ["Hf", 0.9614, 0.1233, 0.6179], ["Mg", 0.9576, 0.2794, 0.3287], ["Mg", 0.8609, 0.8392, 0.1748], ["O", 0.8163, 0.4694, 0.6484], ["Hf", 0.6712, 0.9545, 0.6415], ["O", 0.3341, 0.1321, 0.6028], ["O", 0.4922, 0.7879, 0.3202], ["Mg", 0.2304, 0.1035, 0.456], ["Mg", 0.6405, 0.2766, 0.3426], ["Hf", 0.7225, 0.6214, 0.6583], ["O", 0.8106, 0.0493, 0.5508], ["Mg", 0.23, 0.0814, 0.8722], ["O", 0.3481, 0.068, 0.3204], ["O", 0.5339, 0.8523, 0.7316], ["O", 0.266, 0.258, 0.826], ["O", 0.6515, 0.4307, 0.257], ["O", 0.2256, 0.6141, 0.3944], ["O", 0.3141, 0.7366, 0.1264], ["O", 0.7946, 0.1908, 0.003], ["O", 0.6307, 0.6156, 0.8161], ["O", 0.5643, 0.223, 0.18], ["O", 0.9, 0.4581, 0.3221], ["O", 0.7967, 0.7861, 0.661], ["O", 0.137, 0.9104, 0.2088], ["O", 0.6552, 0.34, 0.5152], ["O", 0.4668, 0.3312, 0.9835], ["O", 0.4107, 0.5167, 0.2649], ["Mg", 0.2326, 0.4971, 0.8921], ["O", 0.3301, 0.3073, 0.2012], ["Mg", 0.0693, 0.8982, 0.3666], ["Mg", 0.4251, 0.9313, 0.3996], ["Mg", 0.7182, 0.2838, 0.6701], ["O", 0.9493, 0.977, 0.7455], ["O", 0.2029, 0.9533, 0.7469], ["Mg", 0.5274, 0.4657, 0.881], ["Mg", 0.6092, 0.7133, 0.4304], ["O", 0.5857, 0.7842, 0.0037], ["O", 0.0843, 0.2488, 0.6894], ["O", 0.1314, 0.4327, 0.2797], ["O", 0.0364, 0.5264, 0.5259], ["O", 0.1236, 0.4091, 0.9999], ["O", 0.0583, 0.1882, 0.2053], ["O", 0.7102, 0.9654, 0.2013], ["Hf", 0.3672, 0.9409, 0.666], ["Hf", 0.0789, 0.0439, 0.1006], ["O", 0.2026, 0.284, 0.4727], ["O", 0.4541, 0.323, 0.6779], ["Mg", 0.793, 0.4465, 0.4639], ["O", 0.0806, 0.7376, 0.7099], ["Hf", 0.5045, 0.4071, 0.1511], ["O", 0.8962, 0.896, 0.3402], ["Hf", 0.874, 0.0581, 0.8941], ["Hf", 0.2058, 0.7822, 0.8428], ["Mg", 0.9901, 0.5496, 0.9681], ["Hf", 0.7141, 0.6515, 0.986], ["O", 0.9153, 0.9646, 0.0494], ["O", 0.1402, 0.6479, 0.9449], ["O", 0.6895, 0.8691, 0.4719], ["O", 0.8049, 0.1845, 0.2983], ["Hf", 0.506, 0.1774, 0.5408], ["Mg", 0.7847, 0.5299, 0.2089], ["O", 0.446, 0.3153, 0.4243], ["Mg", 0.4451, 0.233, 0.8381], ["Mg", 0.861, 0.7825, 0.4794], ["O", 0.0019, 0.6758, 0.1941]]}, "structure_after_r2scan": {"lattice_angstrom": [[11.4, -0.028, 0.201], [-0.028, 10.861, -0.194], [0.201, -0.194, 11.039]], "sites_fractional": [["Hf", 0.7522, 0.0274, 0.3698], ["O", 0.5046, 0.9814, 0.5556], ["O", 0.6711, 0.3671, 0.8261], ["O", 0.5941, 0.1097, 0.3994], ["O", 0.6215, 0.1355, 0.675], ["Hf", 0.1985, 0.6127, 0.587], ["Hf", 0.8101, 0.3471, 0.9129], ["O", 0.7562, 0.6238, 0.4606], ["O", 0.9231, 0.2863, 0.5232], ["O", 0.4171, 0.0506, 0.8309], ["O", 0.3767, 0.8206, 0.9025], ["Mg", 0.1381, 0.7472, 0.1047], ["Mg", 0.1646, 0.3194, 0.1463], ["O", 0.3172, 0.736, 0.6771], ["O", 0.3263, 0.48, 0.5535], ["O", 0.5595, 0.5481, 0.043], ["Mg", 0.5881, 0.8429, 0.1739], ["Mg", 0.7143, 0.1453, 0.1463], ["O", 0.8627, 0.7024, 0.9021], ["Hf", 0.9932, 0.4093, 0.6557], ["O", 0.0492, 0.1257, 0.9282], ["O", 0.1577, 0.8935, 0.9774], ["Hf", 0.5362, 0.9328, 0.9052], ["Mg", 0.0893, 0.2899, 0.8729], ["Mg", 0.4669, 0.675, 0.7419], ["Mg", 0.4303, 0.6748, 0.0048], ["O", 0.2577, 0.0949, 0.0623], ["O", 0.4741, 0.9848, 0.0815], ["O", 0.0713, 0.0278, 0.4985], ["O", 0.8141, 0.4922, 0.035], ["O", 0.5539, 0.6166, 0.5834], ["Mg", 0.3107, 0.9074, 0.0696], ["Mg", 0.354, 0.685, 0.2876], ["O", 0.8578, 0.207, 0.7672], ["O", 0.1667, 0.4735, 0.7178], ["O", 0.7071, 0.9801, 0.8462], ["Hf", 0.2971, 0.4117, 0.371], ["Hf", 0.2681, 0.3132, 0.6471], ["Mg", 0.121, 0.8888, 0.6004], ["Mg", 0.9281, 0.7901, 0.7656], ["O", 0.7393, 0.7095, 0.1611], ["O", 0.2832, 0.9071, 0.5079], ["O", 0.9608, 0.4197, 0.8429], ["Mg", 0.5025, 0.4442, 0.5497], ["Hf", 0.0458, 0.5791, 0.3421], ["O", 0.0254, 0.7509, 0.449], ["O", 0.3881, 0.5648, 0.8634], ["Hf", 0.4006, 0.1419, 0.1702], ["Hf", 0.96, 0.1221, 0.6151], ["Mg", 0.9532, 0.281, 0.3263], ["Mg", 0.8431, 0.8554, 0.1633], ["O", 0.8248, 0.4786, 0.6489], ["Hf", 0.6695, 0.9552, 0.6403], ["O", 0.3359, 0.1303, 0.6045], ["O", 0.4944, 0.7877, 0.3187], ["Mg", 0.2355, 0.0943, 0.4577], ["Mg", 0.6276, 0.2832, 0.3468], ["Hf", 0.7183, 0.6235, 0.6535], ["O", 0.8099, 0.0527, 0.5484], ["Mg", 0.229, 0.0819, 0.8758], ["O", 0.3496, 0.0625, 0.3169], ["O", 0.5373, 0.8499, 0.7305], ["O", 0.2605, 0.2612, 0.8283], ["O", 0.652, 0.4359, 0.2562], ["O", 0.2276, 0.6175, 0.4009], ["O", 0.3125, 0.7375, 0.1298], ["O", 0.7999, 0.1941, 0.0044], ["O", 0.6291, 0.6152, 0.8143], ["O", 0.5613, 0.2243, 0.1819], ["O", 0.9031, 0.4614, 0.3248], ["O", 0.7954, 0.7882, 0.655], ["O", 0.1247, 0.9088, 0.2061], ["O", 0.6552, 0.3436, 0.5223], ["O", 0.4682, 0.3257, 0.9866], ["O", 0.416, 0.5207, 0.2743], ["Mg", 0.2347, 0.4905, 0.8956], ["O", 0.3314, 0.3113, 0.2032], ["Mg", 0.0491, 0.9026, 0.3608], ["Mg", 0.4321, 0.9357, 0.4002], ["Mg", 0.7222, 0.282, 0.6708], ["O", 0.9528, 0.9741, 0.7374], ["O", 0.2068, 0.9521, 0.7478], ["Mg", 0.5296, 0.4605, 0.8805], ["Mg", 0.6044, 0.7085, 0.4265], ["O", 0.5855, 0.7858, 0.0012], ["O", 0.0836, 0.2473, 0.6854], ["O", 0.1378, 0.427, 0.2902], ["O", 0.0486, 0.5237, 0.5296], ["O", 0.1238, 0.4063, 0.0069], ["O", 0.0531, 0.1882, 0.2051], ["O", 0.7042, 0.9725, 0.197], ["Hf", 0.3699, 0.934, 0.6683], ["Hf", 0.0756, 0.0415, 0.0959], ["O", 0.2134, 0.2779, 0.474], ["O", 0.451, 0.3263, 0.6839], ["Mg", 0.7968, 0.4405, 0.4667], ["O", 0.0886, 0.7384, 0.7016], ["Hf", 0.5092, 0.4116, 0.1539], ["O", 0.8848, 0.9034, 0.3289], ["Hf", 0.8744, 0.0557, 0.8919], ["Hf", 0.2083, 0.7801, 0.8411], ["Mg", 0.9997, 0.5461, 0.9969], ["Hf", 0.7149, 0.6509, 0.9834], ["O", 0.9157, 0.9643, 0.0427], ["O", 0.1411, 0.6464, 0.9411], ["O", 0.6864, 0.869, 0.4682], ["O", 0.7971, 0.1943, 0.301], ["Hf", 0.5055, 0.1784, 0.5488], ["Mg", 0.7874, 0.537, 0.2162], ["O", 0.4526, 0.3141, 0.4255], ["Mg", 0.4332, 0.2316, 0.8407], ["Mg", 0.8489, 0.7831, 0.4667], ["O", 0.0144, 0.6438, 0.177]]}, "run_times": ["r²SCAN and HSE06 on the channel in our DFT code, 2 runs (3 to 12 atoms): 8 to 30 s each on 16 vCPUs (AMD EPYC, Intel Xeon).", "melt, quench and vibrations of the glass with PET-MAD, 6 runs (113 atoms): 3,678 to 3,972 s each on 4 vCPUs (AMD EPYC).", "r²SCAN relaxation of the glass in our DFT code, 6 runs (113 atoms): 161 to 482 s each on 16 vCPUs (AMD EPYC, Intel Xeon).", "levels of the glass in our DFT code, once with HSE06 and twice with dielectric-dependent PBE0, 6 runs (113 atoms): 420 to 601 s each on 16 vCPUs (AMD EPYC).", "melt and quench of the film with PET-MAD, 16 runs (137 atoms): 1,039 to 3,076 s each on 4 vCPUs (AMD EPYC, Intel Xeon).", "relaxation of the sheet on the film with PET-MAD and D3, 16 runs (173 atoms): 224 to 671 s each on 4 vCPUs (AMD EPYC, Intel Xeon).", "r²SCAN+rVV10 relaxation of the stack in our DFT code, 16 runs (173 atoms): 75 to 170 s each on 16 vCPUs (AMD EPYC, Intel Xeon)."]}